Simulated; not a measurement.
{"formula": "BaSnO3", "space_group": "R-3", "property": "electric field gradients and quadrupole couplings", "method": {"name": "r²SCAN", "program": "dft", "known_error": "In our tests on 74 crystals, 83 quadrupole couplings of various elements lay typically 10% from the measured ones, and within 25% four times in five, though small ones can be far off."}, "notes": ["The gradients are for atoms at rest. Vzz is the tensor's principal value of largest size. A coupling is the size of eQVzz/h, for the isotope's tabulated quadrupole moment Q (Stone, IAEA, INDC(NDS)-0833, 2021).", "Spin–orbit coupling is left out, which can move the gradients at and beside Sn. In our tests it moved some heavy elements' by next to nothing, and Bi's in Bi₂Se₃ by over half.", "The remaining notes are on the crystal's structure and ground state.", "The gap in r²SCAN is typically 20 to 30% too narrow, by our tests."], "caution": "Some of these results are doubtful; see the notes after them.", "structure": {"cell": {"a": 5.69, "c": 17.312}, "sites": [["Ba", "6c", 0, 0, 0.1284], ["Sn", "6c", 0, 0, 0.3389], ["O", "18f", 0.0095, 0.4166, 0.9306]], "relaxed_in": "r²SCAN", "starting_structure": "a calculated one from the Open Quantum Materials Database"}, "values": {"sites": {"Ba": {"Vzz_1e21_V_per_m2": 2.06, "asymmetry": 0.0, "isotope": "137Ba", "quadrupole_coupling_size_MHz": 11.7, "highest_NQR_line_MHz": 5.87}, "Sn": {"Vzz_1e21_V_per_m2": 0.58, "asymmetry": 0.0}, "O": {"Vzz_1e21_V_per_m2": 5.75, "asymmetry": 0.81, "Vzz_axis": "at right angles to c", "isotope": "17O", "quadrupole_coupling_size_MHz": 3.56, "highest_NQR_line_MHz": 0.97}}}, "measured": ["Measured on BaSnO3 (Pm-3m): quadrupole coupling 6.1 MHz (for O, for ¹⁷O, by nuclear magnetic resonance)."], "ground_state": {"method": "r²SCAN", "program": "dft", "energy_above_hull_meV_per_atom": 113, "magnetic_order": "none"}, "notes_on_the_results": {"notes": ["By Löwdin's projections, O's p orbital along the axis of Vzz holds 1.58 electrons, and the two across it 1.73 each on average. These counts move charge from anions to cations, so they compare only between sites with like neighbours, and to about 0.03 electron. In our tests an imbalance of under 0.2 electron followed the gradient poorly.", "Where the asymmetry is near 1, Vzz's sign and axis say little.", "The remaining notes are on the crystal's structure and ground state.", "The crystal lies 113 meV per atom above another structure of this formula, a measured one (COD 1538370) in space group Pm-3m."]}, "run_times": {"this_property": ["r²SCAN single point with electric field gradients (10 atoms, 245 k-points): 8 s on 4 vCPUs (AMD EPYC).", "r²SCAN single point (10 atoms, 245 k-points): 11 s on 4 vCPUs (AMD EPYC).", "Together these used 76 vCPU-seconds."]}}